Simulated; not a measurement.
{"formula": "TaSiAs", "space_group": "P4/nmm", "property": "phonon-limited electrical resistivity", "method": {"name": "Harmonic phonons and their coupling to the electrons by linear response in r²SCAN, without spin–orbit coupling, and then the Boltzmann equation, whose result our own script scales to the converged plasma energy", "program": "dft", "known_error": "In our tests it gave 0.35 to 1.6 times the measured resistivities of 37 compounds, and typically 0.85 times."}, "notes": ["The mesh of phonons stands for a supercell 13 Å wide. The electrons' smearing of 0.4 eV, with which the phonons were calculated, can hide a weak charge-density wave. For the sums over the Fermi surface, the phonons and their coupling were interpolated onto a much denser mesh.", "The resistivity that is given without an axis is the inverse of the conductivity's mean over directions, the mean free path is a mean too, and the plasma energy a root mean square.", "Spin–orbit coupling is left out, which may matter with Ta.", "In our tests on 20 superconductors, λ in r²SCAN was typically 1.5 times the value inferred from experiment."], "caution": "Some of these results are doubtful; see the notes after them.", "values": {"resistivity_300K_microohm_cm": 42, "resistivity_by_axis_300K_microohm_cm": {"a": 42, "c": 43}, "resistivity_rise_300K_percent_per_K": 0.38, "resistivity_77K_microohm_cm": 5.9, "resistivity_of_8nm_wire_along_best_of_three_axes_300K_microohm_cm": null, "current_weighted_mean_free_path_300K_nm": 8.3, "drude_lifetime_300K_fs": 15, "electronic_thermal_conductivity_by_wiedemann_franz_300K_W_per_m_K": 17, "plasma_energy_eV": 2.8, "plasma_energy_by_axis_eV": {"a": 2.6, "c": 3.1}, "root_mean_square_fermi_speed_1e6_m_per_s": 0.45, "states_of_both_spins_at_fermi_level_per_eV_per_atom": 0.23, "electron_phonon_coupling_lambda": 0.28, "transport_electron_phonon_coupling": 0.31, "phonon_energy_below_which_half_of_the_transport_coupling_lies_meV": 20, "phonon_energy_below_which_half_of_the_resistivity_at_77K_lies_meV": 14}, "measured": ["Measured on TaSiAs (P4/nmm): resistivity 398 μΩ cm (nanostructure, 725 nm, 300 K, four-terminal resistance).", "Measured on TaSiAs (P4/nmm): resistivity 310 μΩ cm (nanostructure, 620 nm, in the basal plane, 300 K, four-terminal resistance).", "Measured on TaSiAs (P4/nmm): resistivity 154 μΩ cm (nanostructure, 255 nm, 300 K, four-terminal resistance)."], "structure": {"origin_choice": 2, "cell": {"a": 3.502, "c": 7.869}, "sites": [["Ta", "2c", 0.25, 0.25, 0.2546], ["Si", "2a", 0.75, 0.25, 0], ["As", "2c", 0.25, 0.25, 0.6126]], "relaxed_in": "r²SCAN", "starting_structure": "a measured one from the Crystallography Open Database"}, "ground_state": {"method": "r²SCAN", "program": "dft", "energy_above_hull_meV_per_atom": 0, "magnetic_order": "none"}, "notes_on_the_results": {"notes": ["In μΩ cm, the resistivity is 1207 times the transport coupling, λ_tr, over the square of the plasma energy in eV, times 0.93 for how fully 300 K excites the phonons, and times 0.94 for the rest: the current favours the states that scatter least, and the bands change within kT of the Fermi level. The rise with temperature and the value at 77 K are by Ziman's formula, which at 77 K lay 10 to 80% above the full Boltzmann equation in our tests.", "A square wire 8 nm wide along c, the best of three directions at right angles, would have 69.0 μΩ cm, if its walls scatter every electron diffusely. That isn't converged, so it isn't among the values.", "The mean free path isn't scaled to the converged plasma energy, and its convergence with the mesh for the Fermi surface wasn't checked. With an eighth of the points on the mesh for the Fermi surface, the resistivity comes out 6% lower, and changes by up to 10% along single directions, and the wire's differs by 27%. That is usually mostly the coarser mesh's own error, and no error bar. The full mesh's density of states is within 3% of the converged one. The phonons' own mesh wasn't refined. At q = (0, 0, 0.5), q = (0.5, 0, 0.5) and q = (0.5, 0.5, 0.5) in the reciprocal axes of the cell that is given, where a distortion would double the primitive cell, the phonons are merely interpolated, so an instability there could be missed."]}, "run_times": {"this_property": ["r²SCAN single point, 2 runs (6 atoms): 5 s (100 k-points) and 10 s (968 k-points) on 4 vCPUs.", "r²SCAN relaxation (6 atoms, 384 k-points, 3 steps): 4 s on 4 vCPUs (AMD EPYC 9R45).", "r²SCAN DFPT electron–phonon coupling with its ground state, Boltzmann resistivity and Eliashberg equations (6 atoms, 432 k-points, 16-point q-mesh, 8,192-point fine k- and q-mesh): 17 min on 60 vCPUs (Intel Xeon).", "Together these used 17 vCPU-hours."]}}